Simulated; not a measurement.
{"formula": "Sc2Co2Sn", "space_group": "Immm", "property": "plasma frequency and Fermi velocity", "method": {"name": "r²SCAN", "program": "The DFT code and BoltzTraP2 26.3.1", "known_error": "In our tests on 28 metals, its plasma frequencies missed the measured ones by 13% in the median and were mostly too high, most of all in the magnets Fe and FeSn, at 1.7 and 2.6 times the measured."}, "notes": ["BoltzTraP2 interpolated the bands from 1024 irreducible k-points. The sums over the Fermi surface are at 300 K, without spin–orbit coupling. The plasma frequency is Drude's, unscreened. All electrons are taken to have one mean free path λ, which isn't calculated. Correlations that make electrons heavier are left out.", "These are the figures of the magnetic order that is given, and can change much with that order.", "The remaining notes are on the crystal's structure and ground state.", "r²SCAN puts the magnetic metals Cr, Fe and Co too low in energy beside many of their compounds, so one that has been made can seem unstable, most of all where that element is among its competing phases.", "r²SCAN can give a metal moments that are too large, or that the real one lacks, and can choose the wrong order."], "structure": {"cell": {"a": 4.201, "b": 5.28, "c": 7.782}, "sites": [["Sc", "4i", 0, 0, 0.2938], ["Co", "4g", 0, 0.2922, 0], ["Sn", "2b", 0, 0.5, 0.5]], "relaxed_in": "r²SCAN", "starting_structure": "a calculated one from the Alexandria database"}, "values": {"plasma_frequency_eV": 3.07, "rms_fermi_velocity_1e5_m_per_s": 3.69, "resistivity_times_mean_free_path_1e-16_ohm_m2": 22.2, "lowest_plasma_frequency_eV": 1.94, "highest_plasma_frequency_eV": 4.42, "resistivity_times_mean_free_path_along_best_axis_1e-16_ohm_m2": 11.8, "resistivity_times_mean_free_path_along_worst_axis_1e-16_ohm_m2": 51.3, "spin_polarisation_of_current_percent": 40}, "ground_state": {"method": "r²SCAN", "program": "dft", "energy_above_hull_meV_per_atom": 81, "magnetic_order": "ferromagnetic"}, "notes_on_the_results": {"notes": ["The plasma frequency is 4.42 eV along a, 2.25 along c and 1.94 along b, with a root mean square of 3.07.", "The resistivity times λ is 11.8 × 10⁻¹⁶ Ω m² along a, 32.4 along c and 51.3 along b, with a harmonic mean of 22.2.", "The mean plasma frequency is 2.57 eV for the majority spin and 1.69 eV for the minority spin, which add in squares. In these sums the two spins have 0.22 and 0.24 states per eV and atom, with root-mean-square velocities of 4.48 and 2.80 × 10⁵ m/s. With one relaxation time, the current's spin polarisation is 40%, in favour of the majority spin."]}, "run_times": {"this_property": ["r²SCAN single point with band energies, 5 runs (5 atoms, 1,440 k-points, spin-polarised): from 13 s (bands at 152 k-points) to 22 s (bands at 1,024 k-points) on 16 vCPUs (AMD EPYC), summing to 92 s.", "BoltzTraP2, band interpolation and Boltzmann transport, 3 runs (5 atoms, 10 bands): from 6 s (152 irreducible k-points) to 9 s (1,024 irreducible k-points) on 4 vCPUs (Intel Xeon), summing to 21 s.", "Together these used 26 vCPU-minutes."]}}